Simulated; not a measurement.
{"formula": "KErS2", "space_group": "R-3m", "property": "electronic permittivity and Born charges", "method": {"name": "HSE06 perturbation theory, with the ions held, on the structure from r²SCAN+rVV10", "program": "our DFT code", "known_error": "In our tests of HSE06 on 19 crystals without moments, the electronic permittivity was typically 2% from the measured one, and at worst 35% too low, but no tested crystal had 4f in the core."}, "notes": ["The indices and the reflectance, at normal incidence, hold well below the gap and above the vibrations, and the polarisability is by Clausius and Mossotti's relation. A single permittivity is a mean over directions, and the single index and the reflectance follow from the mean electronic permittivity. The principal indices are listed lowest first, and the birefringence is their spread.", "Tensors have x along a and y in the plane of a and b, and a Born tensor is that of the atom at its site's listed position, with a row for each direction of the field.", "The structure's stability wasn't tested in HSE06.", "The remaining notes are on the crystal's structure and ground state.", "Er is calculated as trivalent, with its 4f electrons held in the core, so their moment and levels are left out. Its PAW file is pslibrary's, regenerated with an added f projector that was set by agreement with VASP.", "The gap in r²SCAN+rVV10 is usually too narrow, but the 4f levels that are left out, above all Pr's and Tb's, can really lie inside a wide gap, and make the real one narrower still."], "structure": {"cell": {"a": 3.978, "c": 21.777}, "sites": [["K", "3a", 0, 0, 0], ["Er", "3b", 0, 0, 0.5], ["S", "6c", 0, 0, 0.2341]], "relaxed_in": "r²SCAN+rVV10", "starting_structure": "a measured one from the Crystallography Open Database"}, "values": {"electronic_permittivity": 4.35, "refractive_index": 2.09, "principal_refractive_indices": [1.934, 2.159, 2.159], "birefringence": 0.225, "reflectance_below_the_gap": 0.124, "electronic_polarisability_Å3_per_formula_unit": 12.5, "electronic_permittivity_tensor": [[4.66, 0, 0], [0, 4.66, 0], [0, 0, 3.74]], "born_charges_e": [{"site": "K", "mean": 1.24, "tensor": [[1.01, 0, 0], [0, 1.01, 0], [0, 0, 1.7]]}, {"site": "Er", "mean": 3.39, "tensor": [[4.14, 0, 0], [0, 4.14, 0], [0, 0, 1.9]]}, {"site": "S", "mean": -2.32, "tensor": [[-2.58, 0, 0], [0, -2.58, 0], [0, 0, -1.8]]}]}, "ground_state": {"method": "r²SCAN+rVV10", "program": "our DFT code", "energy_above_hull_meV_per_atom": 0, "magnetic_order_without_4f_moments": "none"}, "run_times": {"this_property": ["Our DFT code, HSE06 single point (4 atoms, 32 k-points): 7 s on 16 vCPUs (AMD EPYC).", "Our DFT code, HSE06 DFPT permittivity and Born charges with their ground state (4 atoms, 32 k-points, 256-point k-mesh for the field's response in a reduced basis, 400-point k-mesh for the sum of the electric susceptibility, 3×3×3 k-mesh for the exact exchange in that response): 3.8 min on 32 vCPUs (AMD EPYC).", "Together these used 2.1 vCPU-hours."]}}